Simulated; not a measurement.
{"formula": "BaTiO3", "space_group": "P4mm", "property": "a dopant's or impurity's charge states, levels and formation energy", "of": {"defect": "Ge on Ti's site"}, "series": ["Guests on Ti's site in BaTiO3 (P4mm)", "Ge on Ti's site in different crystals"], "results": {"r²SCAN": {"method": {"name": "r²SCAN supercell at one k-point, searched from several starting structures in PBEsol, corrected for its size, and set against HSE06's band edges, with the energies of the states that are stable or nearly so from a larger supercell of 130 atoms", "program": "VASP 6.6.1 for the supercells and the alignment of the band edges, and our DFT code for the host's permittivities, gap in HSE06 and competing phases, with our own scripts for the search, the relaxations and the size correction", "known_error": "As it's run here, against 16 measured levels of s and p elements on a site (12 in Si or Ge), this method was 0.09 eV off on average, or 7% of the gap (34% at worst), where guessing mid-gap is 31% off. That passed our mark. It gave no value for 2 more. The tests of the method as it's run here weren't blind: the calculation, and our rules for which values count, were refined after results on those cases had been seen, though nothing was fitted to them. Localised holes have come out as much as 0.8 eV too deep, which for Zn in Ga₂O₃ was 108% of the measured depth. Formation energies were checked only for 8 interstitial 3d metals in Si, and were 0.43 eV (16%) from measured ones on average, and mostly too low.", "formation_energies": "They are VASP's, all raised by 0.12 eV, which is our DFT code's difference from it on single points at a charge of 0, each with its own elements. That is because VASP's PAW files here are lighter."}, "values": {"host_band_gap_in_HSE06_eV": 3.31, "stable_charges": [1, 0], "transition_levels": [{"charges": "+1/0", "rests_on": "the carrier's orbital in the distorted cell without it, which avoids self-interaction", "above_valence_band_eV": 0.48, "below_conduction_band_eV": 2.83, "kind": "hole localised at the defect"}], "formation_energy_with_fermi_level_at_valence_band_top_eV": {"+2": 0.32, "+1": 0.27, "0": 0.75, "-2": 7.76}, "formation_energy_with_fermi_level_in_mid_gap_eV": 0.75, "growth_for_these_energies": {"favours_the_defect": "most", "chemical_potentials_from_elements_at_0_K_eV": {"Ge": 0.0, "Ti": -4.54}, "in_equilibrium_with": ["solid BaGeO₃ from OQMD"]}, "unpaired_electrons": {"+1": 1, "0": 0}, "capture_of_a_carrier": {"charge_before": 1, "captures": "electron", "zero_phonon_line_eV": 2.83, "relaxation_energy_eV": 0.96, "mean_phonon_energy_meV": 55, "huang_rhys_factor": 17.4, "classical_barrier_to_nonradiative_capture_eV": 0.9, "emission_peak_if_radiative_eV": 1.86, "emission_width_at_300_K_eV": 0.61}}, "bader_charges": {"method": "Bader's partition of r²SCAN's density in our DFT code, on VASP's structures and spins, in units of e. They are usually much smaller than formal charges.", "by_the_cell's_charge": {"0": {"guest": 2.46, "atom_that_it_replaces": 2.3, "nearest_neighbours": [{"element": "O", "count": 6, "mean_charge": -1.33, "in_the_perfect_crystal": -1.29}]}}}, "second_code": {"method": "Our DFT code repeated the stable states in r²SCAN as single points on VASP's structures and spins, with its own PAW files and its own energies of the elements. It then searched each for a lower electronic state, with the spin free and the atoms held. The structures, the band edges, any change in a larger supercell and any hydrogen-like estimate are taken from the first calculation, so those aren't checked. For a localised carrier only the closed shell at its structure was repeated, since its energy is taken from that.", "levels_above_valence_band": {"(+1/0)": {"VASP_eV": 0.48, "dft_eV": 0.58, "difference_as_percent_of_the_gap": 3.0}}, "formation_energy_from_the_elements_in_mid_gap": {"VASP_eV": 5.17, "dft_eV": 5.29, "difference_as_percent": 2.3}, "search_by_charge": {"0": "It found no state more than 0.05 eV lower."}}}, "HSE06": {"method": {"name": "HSE06 supercell at one k-point, with the atoms relaxed from where r²SCAN left them after a search in PBEsol, and corrected for its size, with r²SCAN's changes of energy in a larger supercell of 130 atoms", "program": "Our DFT code, after the semilocal runs in VASP 6.6.1, with our own scripts for the search, the relaxations and the size correction", "known_error": "As it's run here, against 18 measured levels of s and p elements on a site (13 in Si or Ge), this method was 0.08 eV off on average, or 9% of the gap (36% at worst), and mostly too high, where guessing mid-gap is 32% off. That passed our mark. The tests of the method as it's run here weren't blind: the calculation, and our rules for which values count, were refined after results on those cases had been seen, though nothing was fitted to them. It usually binds a localised hole less deeply than the study in r²SCAN does."}, "values": {"host_band_gap_eV": 3.35, "stable_charges": [1, 0], "further_charges_may_be_stable": true, "transition_levels": [{"charges": "+1/0", "above_valence_band_eV": 0.51, "below_conduction_band_eV": 2.84}], "capture_of_a_carrier": {"charge_before": 1, "captures": "electron", "zero_phonon_line_eV": 2.84, "relaxation_energy_eV": 1.35, "mean_phonon_energy_meV": 59, "huang_rhys_factor": 23.2, "classical_barrier_to_nonradiative_capture_eV": 0.41, "emission_peak_if_radiative_eV": 1.48, "emission_width_at_300_K_eV": 0.74}}}, "DD-RSH-CAM": {"method": {"name": "DD-RSH-CAM supercell at one k-point, with the atoms relaxed from where r²SCAN left them after a search in PBEsol, and corrected for its size, with r²SCAN's changes of energy in a larger supercell of 130 atoms", "program": "Our DFT code, after the semilocal runs in VASP 6.6.1, with our own scripts for the search, the relaxations and the size correction", "known_error": "As it's run here, against 16 measured levels of s and p elements on a site (13 in Si or Ge), this method was 0.10 eV off on average, or 10% of the gap (42% at worst), and mostly too high, where guessing mid-gap is 31% off. That passed our mark. It gave no value for 2 more. The tests of the method as it's run here weren't blind: the calculation, and our rules for which values count, were refined after results on those cases had been seen, though nothing was fitted to them. Localised holes have come out over 1 eV too deep, which for Li in MgO is over 150% of the measured depth."}, "values": {"host_band_gap_eV": 4.31, "stable_charges": null, "transition_levels": [{"charges": "+1/0", "above_valence_band_eV": null, "below_conduction_band_eV": null}, {"charges": "0/-2", "above_valence_band_eV": null, "below_conduction_band_eV": null}]}}}, "agreement": "The functionals r²SCAN and HSE06 agree that this defect can turn positive (a donor level), and that it is stable at a charge of +1 and 0. A level counts here however deep it is, and needn't dope the crystal. Further charges may be stable in HSE06. The defect has no settled list of charges in DD-RSH-CAM. The one level that can be compared is (+1/0): r²SCAN and HSE06 put it 15% and 15% of the way up their gaps, and differ by under 1% of the gap. Levels that aren't settled in DD-RSH-CAM are left out of this comparison, and may differ more. These results aren't independent: the hybrids start from r²SCAN's structures and spins, or from each other's, and try no other charge, and r²SCAN takes HSE06's band edges.", "formation_energy_from_the_elements_in_mid_gap": {"about": "The guest comes from its element at 0 K, and any atom that it replaces returns to its own, so no compound limits their chemical potentials. The Fermi level is in the middle of HSE06's gap, and each method has its own lowest charge there. The elements have r²SCAN's structures and magnetic orders in each method, but for weak moments and moves worth under 0.05 eV, and any change that r²SCAN found in a larger supercell is added in each. Unless it's noted otherwise, the r²SCAN and rev-vdW-DF2 values are VASP's, shifted by our DFT code's difference from it on single points in r²SCAN. The HSE06 value comes from the same code and supercells as its levels, with no dispersion forces. The rev-vdW-DF2 value comes from single points in VASP on r²SCAN's structures and spins, at each charge within 0.5 eV of the lowest in r²SCAN. HSE06's and rev-vdW-DF2's formation energies haven't been checked against measurements. HSE06's value rests on elemental Ti, and a hybrid is poorly suited to a metal with partly filled d bands.", "r²SCAN": {"program": "VASP, shifted towards our DFT code", "charge": 0, "energy_eV": 5.29}, "HSE06": {"program": "our DFT code", "charge": 0, "energy_eV": 5.32, "by_charge_with_fermi_level_at_valence_band_top_eV": {"+1": 4.81, "0": 5.32}}, "rev-vdW-DF2": {"program": "VASP, shifted towards our DFT code", "charge": 0, "energy_eV": 5.05}, "agreement": {"on_the_sign": "they agree", "spread_eV": 0.27, "spread_as_percent_of_the_mean_size": 5}}, "explaining_quantities": {"about": "These are for the first supercell, and the charges that came out stable, except those whose energy is only an estimate. Each functional relaxes from the last one's structure, and stops once it's predicted to gain under 8 meV more (16 in r²SCAN, after its first step), so distances may be a few hundredths of an Å off its own minimum, or still the last one's. One k-point can split bonds that should be equal, by as much as 6% for a soft centre in a narrow gap, and so a splitting of that size doesn't show a real distortion. A guest's move off its site may be false too. Orbitals are Kohn–Sham ones at the supercell's one k-point, which misses the band edges, and count from that functional's own valence-band top with no correction for the cell's charge, so they aren't transition levels. The nearest atoms needn't all be bonded.", "host_band_edges_on_r²SCAN's_structure_with_the_mean_potentials_aligned": {"r²SCAN": {"valence_band_top_eV": 0.0, "conduction_band_bottom_eV": 2.18}, "HSE06": {"valence_band_top_eV": -0.72, "conduction_band_bottom_eV": 2.58}}, "r²SCAN": {"moments_and_shares": "within VASP's atomic spheres", "nearest_atoms_of_the_replaced_atom_Å": {"O": [1.85, 1.99, 1.99, 1.99, 2.0, 2.27]}, "by_charge": {"+1": {"nearest_atoms_Å": {"O": [1.85, 1.87, 1.88, 1.88, 1.89, 2.42]}, "guest_off_its_site_Å": 0.14, "largest_move_of_a_host_atom_Å": 0.2, "percent_of_the_trapped_carrier_on_the_guest": 0}, "0": {"nearest_atoms_Å": {"O": [1.88, 1.94, 1.94, 1.94, 1.95, 2.17]}, "guest_off_its_site_Å": 0.04, "largest_move_of_a_host_atom_Å": 0.07, "the_cell's_moment_μB": 0, "highest_filled_orbital": {"eV": -0.2, "percent_on_the_guest": 0}, "lowest_empty_orbital": {"eV": 2.55, "percent_on_the_guest": 0}}}}, "HSE06": {"moments_and_shares": "Hirshfeld's and Voronoi's, in our DFT code", "nearest_atoms_of_the_replaced_atom_Å": {"O": [1.8, 1.98, 1.99, 2.0, 2.0]}, "by_charge": {"+2": {"is_settled": false, "nearest_atoms_Å": {"O": [1.76, 1.77, 1.77, 1.88, 1.93]}, "guest_off_its_site_Å": 0.44, "largest_move_of_a_host_atom_Å": 0.71, "the_cell's_moment_μB": 0, "highest_filled_orbital": {"eV": -0.37, "percent_on_the_guest": 0}, "lowest_empty_orbital": {"eV": 3.9, "percent_on_the_guest": 0}}, "+1": {"nearest_atoms_Å": {"O": [1.81, 1.84, 1.86, 1.87, 1.88]}, "guest_off_its_site_Å": 0.23, "largest_move_of_a_host_atom_Å": 0.28, "the_cell's_moment_μB": 1, "moment_on_the_guest_μB": 0.0, "highest_filled_orbital": {"eV": -0.3, "percent_on_the_guest": 0}, "lowest_empty_orbital": {"eV": 1.72, "percent_on_the_guest": 0}}, "0": {"nearest_atoms_Å": {"O": [1.84, 1.93, 1.94, 1.95, 1.95, 2.25]}, "guest_off_its_site_Å": 0.03, "largest_move_of_a_host_atom_Å": 0.05, "the_cell's_moment_μB": 0, "highest_filled_orbital": {"eV": -0.21, "percent_on_the_guest": 0}, "lowest_empty_orbital": {"eV": 3.78, "percent_on_the_guest": 0}}}}, "DD-RSH-CAM": {"moments_and_shares": "Hirshfeld's and Voronoi's, in our DFT code", "nearest_atoms_of_the_replaced_atom_Å": {"O": [1.78, 1.98, 1.99, 2.0, 2.01]}, "by_charge": {"+2": {"is_settled": false, "nearest_atoms_Å": {"O": [1.75, 1.75, 1.76, 1.86, 1.92]}, "guest_off_its_site_Å": 0.46, "largest_move_of_a_host_atom_Å": 0.72, "the_cell's_moment_μB": 0, "highest_filled_orbital": {"eV": -0.39, "percent_on_the_guest": 0}, "lowest_empty_orbital": {"eV": 4.9, "percent_on_the_guest": 0}}, "+1": {"is_settled": false, "nearest_atoms_Å": {"O": [1.8, 1.83, 1.84, 1.85, 1.91]}, "guest_off_its_site_Å": 0.25, "largest_move_of_a_host_atom_Å": 0.33, "the_cell's_moment_μB": 1, "moment_on_the_guest_μB": -0.01, "highest_filled_orbital": {"eV": -0.31, "percent_on_the_guest": 0}, "lowest_empty_orbital": {"eV": 3.0, "percent_on_the_guest": 0}}, "0": {"is_settled": false, "nearest_atoms_Å": {"O": [1.81, 1.88, 1.91, 1.92, 1.92]}, "guest_off_its_site_Å": 0.11, "largest_move_of_a_host_atom_Å": 0.14, "the_cell's_moment_μB": 0, "highest_filled_orbital": {"eV": -0.15, "percent_on_the_guest": 0}, "lowest_empty_orbital": {"eV": 4.82, "percent_on_the_guest": 0}}, "-2": {"is_settled": false, "nearest_atoms_Å": {"O": [1.92, 2.06, 2.07, 2.38, 2.38]}, "guest_off_its_site_Å": 0.16, "largest_move_of_a_host_atom_Å": 0.3, "the_cell's_moment_μB": 0, "highest_filled_orbital": {"eV": 2.2, "percent_on_the_guest": 38}, "lowest_empty_orbital": {"eV": 5.03, "percent_on_the_guest": 0}}}}}, "structure": {"host": {"relaxed_in": "r²SCAN", "relaxed_by": "our DFT code", "cell": {"a": 3.972, "c": 4.113}, "sites": [["Ba", "1a", 0, 0, 0], ["Ti", "1b", 0.5, 0.5, 0.4818], ["O", "1b", 0.5, 0.5, 0.0394], ["O", "2c", 0.5, 0, 0.5223]], "starting_structure": "a measured one from the Crystallography Open Database"}, "defect_in_r²SCAN": {"supercell_vectors_Å": [[-3.972, -7.944, -4.113], [3.972, -7.944, 4.113], [-7.944, 3.972, 4.113]], "the_16_nearest_atoms_from_the_guest_by_charge_Å": {"+1": [["O", -0.04, -0.03, -1.85], ["O", 1.86, -0.07, 0.21], ["O", -0.07, 1.87, 0.22], ["O", -1.87, -0.12, 0.23], ["O", -0.13, -1.87, 0.22], ["O", -0.05, -0.05, 2.42], ["Ba", 1.91, 1.92, -1.93], ["Ba", 1.9, -2.06, -1.91], ["Ba", -2.06, 1.9, -1.91], ["Ba", -2.06, -2.06, -1.89], ["Ba", 1.9, 1.9, 2.22], ["Ba", 1.89, -2.04, 2.21], ["Ba", -2.05, 1.91, 2.23], ["Ba", -2.07, -2.06, 2.25], ["Ti", -0.12, 3.9, 0.07], ["Ti", 3.91, -0.08, 0.08]], "0": [["O", 0.01, 0.01, -1.88], ["O", -1.93, 0.01, 0.12], ["O", 0.01, -1.94, 0.12], ["O", 1.94, 0.0, 0.12], ["O", 0.01, 1.94, 0.12], ["O", 0.01, 0.01, 2.17], ["Ba", -1.97, -1.96, -2.01], ["Ba", 1.98, -1.96, -2.01], ["Ba", -1.98, 1.97, -2.01], ["Ba", 1.98, 1.97, -2.01], ["Ba", 1.98, -1.98, 2.09], ["Ba", -1.98, -1.98, 2.09], ["Ba", 1.98, 1.99, 2.09], ["Ba", -1.99, 1.99, 2.1], ["Ti", 3.96, 0.0, -0.03], ["Ti", 0.0, 3.96, -0.03]]}}}, "notes": {"on all the methods": ["By its imaginary polar vibration the perfect crystal would distort at 0 K, and these numbers are for the undistorted form.", "Charges from +2 to −2 were calculated, in a supercell of 60 atoms whose images lie 9.8 Å apart. There, at one mean-value k-point, away from Γ, VASP relaxed 49 defect structures with PBEsol, and then, with r²SCAN, the best at each charge that the defect held. A relaxation stops, often at its first step in the second functional, once it is predicted to gain under 4 meV more in the first or 8 meV in the second (16 after its first step), and that gain is counted. One that runs out of steps may have up to 50 meV left. The size correction (after Kumagai and Oba) uses a static permittivity taken as 21 to over 200 by axis. In our DFT code's perturbation theory with r²SCAN a polar vibration is imaginary, at 130i cm⁻¹, so the crystal has no static permittivity of its own, and that vibration is taken as real and very soft. Of the structures in PBEsol, 28 began from random distortions, at charges of +2, 0 and −2, and 19 of these came to no usable end. Where PBEsol left other forms near the best there, the lowest few were relaxed in r²SCAN too. That stage found no clearly lower state that is counted. Since the first supercell's size can decide between close structures, one more of them, at a charge of +2, was relaxed in r²SCAN in a larger one too. No clearly lower state came of that.", "An electron that might trap itself beside it wasn't sought.", "Only the nearest neighbours are listed, so longer bonds may be left out.", "Every value leaves out spin–orbit coupling, which in r²SCAN hardly changes the host's gap.", "The host was relaxed with its symmetry kept. On a coarser k-mesh that both codes took, VASP's gap with the supercell's PAW files differs from our DFT code's in HSE06 by −0.095 eV (−2.9%), and in DD-RSH-CAM by −0.104 eV (−2.4%). The conduction-band bottom is set by our DFT code's gap, so depths below it from VASP's cells would change by as much against VASP's own.", "DD-RSH-CAM's share of exact exchange comes from the electronic permittivity in r²SCAN, and wasn't made self-consistent. Fitted to the screening in the random-phase approximation on r²SCAN's bands, its inverse range is 1.45 Å⁻¹.", "The search can still miss a lower structure. In 91 settled defects of a random sample, twelve further random starting structures at each charge that they held lowered the least energy at some Fermi level by over 0.1 eV in 11, in r²SCAN's first supercell. The median of those falls was 0.4 eV (17% of the gap), and the largest 1.9 eV. Counting unstable charges too, 27 of 424 states fell by over 0.1 eV. This record's values include no such further random structures.", "To scale any error here, 0.1 eV is 3% of this crystal's gap in HSE06. The tests and other runs of ours that the methods' notes cite mostly used earlier builds of the programs."], "on r²SCAN": ["Aligned by the mean electrostatic potential, HSE06's valence-band top lies 0.73 eV below r²SCAN's, and its conduction-band bottom 0.40 eV above r²SCAN's, whose gap is 2.18 eV with the supercell's settings. Unless it is said below, a deep level stays put while those edges move, so its depth changes by that edge's shift.", "With r²SCAN, VASP also relaxed the states that are stable or nearly so in a larger supercell, of 130 atoms whose images lie 12.6 Å apart, and corrected them likewise. That changed their energies by +0.12 eV at +2, +0.03 eV at +1 with the hole trapped, +0.02 eV at +1 with the hole trapped in another way and +0.01 eV at 0. The results include those changes, while the structures and the relaxation that follows a capture are the first cell's. Any other charge takes the change of the nearest one that was repeated without a trapped carrier. Counting from the valence-band top, the first cell alone gave (+2/+1) unsettled at 0.05 eV; (+1/0) at 0.49 eV.", "At the level (+1/0) the hole is localised on a pair of O that were 2.74 Å apart. Its energy is taken from the orbital that it empties, in the distorted cell with that orbital filled, since r²SCAN would spread it out, and moves with the valence-band top from r²SCAN to HSE06. No negative state was found to be stable in the gap (though the crossing (0/−2) lies only 0.20 eV inside the conduction band).", "At a charge of 0, it has 6 O at 1.88 to 2.17 Å, where Ti had 6 O at 1.82 to 2.29 Å. At a charge of +1 the defect has the localised hole. It is shared by two O, which close from 2.74 to 2.46 Å and hold 42% and 38% of its orbital.", "At a charge of +2 it or the atoms near it can rearrange, but the best such structure that was found misses being stable by 0.05 eV where it comes nearest: it has 5 O at 1.79 to 1.93 Å, where Ti had 5 O at 1.82 to 1.99 Å, and lies 0.4 Å off the site, and two O have formed a bond of 1.58 Å.", "At a charge of +1 the defect can capture an electron from the conduction-band bottom, which frees 2.83 eV. The atoms then move, by 2.6 amu^½ Å in mass-weighted distance, and give 0.96 eV to phonons, so the emission peaks at 1.86 eV. Of that relaxation, 0.34 eV is the correction for the cell's size, mostly for the ions' polarisation beyond it. The motion and its forces are only those within the cell. By the forces that set off that motion, the phonons' mean energy is 55 meV, and so the Huang–Rhys factor is 17. That makes the band 0.54 eV wide at half its height in the cold, and 0.61 eV at 300 K. The two states' parabolas cross 0.90 eV up, which is the classical barrier to capture without light. Any error in HSE06's gap passes into these energies. Stiff modes rule the phonons' mean energy, so the Huang–Rhys factor is a lower bound. In our tests of an earlier version of this method in GaN, emission peaks were 0.15 to 0.9 eV too low, or 4 to 26% of its gap.", "By this method a hole also traps itself in the perfect crystal, by perhaps 0.20 eV, so no more than the rest of its depth binds it to the defect.", "O₂ is taken as no richer than at 1000 K and 1 bar, and all else is at 0 K.", "In such a compound of Ti, HSE06's gap may be too wide as well as too narrow, and the levels' depths err with it. The edges' error also passes into the formation energies of charged states, and of those with a shallow or localised carrier.", "The chemical potentials rest on energies at 0 K in r²SCAN, by our DFT code, of the elements, the host and any competing phases, each relaxed within its symmetry and searched for lower magnetic states in small cells. Those phases were picked from lists of known and predicted crystals by earlier calculations and learned potentials' estimates, so one may have been missed. Unmeasured cells that seem to be only the host with a little of the guest weren't counted.", "The formation energy depends only on the difference between the two chemical potentials, and other pairs may give the same."], "on HSE06": ["Our DFT code then relaxed the perfect cell and four of the defect's structures in HSE06, on the same lattice. The perfect cell's atoms moved by up to 0.03 Å, which gained 0.16 eV, and the defect's structures were given the same moves beforehand. The valence-band top and the gap of 3.35 eV are HSE06's by our DFT code for the crystal's own cell, whose atoms were relaxed likewise, but on a k-mesh and with its symmetry kept. That widened the gap by 0.04 eV.", "At a charge of +2, some of the holes are in a bond between the host's own O atoms. In HSE06 the lowest such bond that we found in the perfect crystal, calculated likewise, has its own level (+2/0) 0.46 eV above the valence-band top. The defect's state in HSE06 lies only 0.09 eV lower than it would with such holes in such bonds far away, so they are taken as the host's, and that method counts no charge from +2 up. Whether a charge more positive than +1 is stable isn't known.", "At each structure's end our DFT code searched for a lower electronic state, with the net spin free. The atoms were held in that search, so it can miss a state that is lower only once they have moved. For the states that count it found none more than 0.03 eV lower.", "With r²SCAN, VASP also relaxed the states that are stable or nearly so in a larger supercell, of 130 atoms whose images lie 12.6 Å apart, and corrected them likewise. That changed their energies by +0.12 eV at +2, +0.03 eV at +1 and +0.01 eV at 0. HSE06 wasn't run in that cell, and its energies at those charges are given the same changes. Any other charge takes the change of the nearest one that was repeated without a trapped carrier. Where its own hole is spread and not trapped, that state takes the change of the one without it.", "As the Fermi level rises through the gap, the defect's charge seems to go from +2 to +1, then 0. (+2/+1) isn't settled, and came out 0.50 eV above the valence-band top and 2.84 eV below the conduction-band bottom. (+1/0) lies 0.51 eV above the valence-band top and 2.84 eV below the conduction-band bottom. No negative state was found to be stable in the gap (though −2 misses by only 0.01 eV).", "Counting from the valence-band top, the study from r²SCAN's energies, in HSE06's gap of 3.31 eV on r²SCAN's structure, has (+1/0) at 0.48 eV. That study's energy at a charge of +1 isn't plain r²SCAN's, whose self-interaction tends to spread a carrier. The trapped hole's energy is taken from its orbital, as calculated in the same structure without that carrier.", "At a charge of 0, it has 5 O at 1.84 to 1.95 Å, where Ti had 5 O at 1.77 to 2.00 Å. At a charge of +1, with one unpaired electron and 89% of the atoms' spin on two O, it has 5 O at 1.81 to 1.88 Å, where Ti had 5 O at 1.77 to 2.00 Å. At a charge of +2, it has 5 O at 1.76 to 1.93 Å, where Ti had 5 O at 1.77 to 2.00 Å, and lies 0.4 Å off the site, and 2 O atoms have moved 0.6 to 0.7 Å towards the defect's site, and two O have formed a bond of 1.52 Å.", "The defect's own relaxation in HSE06 gained 0.15 eV at +2, 0.10 eV at +1, 0.04 eV at 0 and 0.17 eV at −2. With self-interaction taken out, the study in r²SCAN traps a hole 0.48 eV from the valence-band top, at a charge of +1. Methods can differ by half an eV or more on such a carrier, even on one structure.", "At a charge of +1 the defect can capture an electron from the conduction-band bottom, which frees 2.84 eV. The atoms then move, by 3.7 amu^½ Å in mass-weighted distance, and give 1.35 eV to phonons, so the emission peaks at 1.48 eV. Of that relaxation, 0.38 eV is the correction for the cell's size, mostly for the ions' polarisation beyond it. The motion and its forces are only those within the cell. By the forces that set off that motion, the phonons' mean energy is 59 meV, and so the Huang–Rhys factor is 23. That makes the band 0.66 eV wide at half its height in the cold, and 0.74 eV at 300 K. The two states' parabolas cross 0.41 eV up, which is the classical barrier to capture without light. Any error in HSE06's gap passes into these energies. Stiff modes rule the phonons' mean energy, so the Huang–Rhys factor is a lower bound. This hybrid's light, as it's calculated here, wasn't checked against measurement.", "In such a compound of Ti, HSE06's gap may be too wide as well as too narrow, and the levels' depths err with it.", "The search can miss holes that are trapped on separate anions, and the hybrid was given a further start for them only where its notes say so, on one choice of atoms. So a state with several holes may lie lower than any here, by some tenths of an eV or more, which would move or add levels on the valence band's side.", "This Ge has no valence electron left to give once the defect's charge is 0, so at +2 the further holes are on the host's atoms."], "on DD-RSH-CAM": ["Our DFT code then relaxed the perfect cell and four of the defect's structures in DD-RSH-CAM, on the same lattice. The perfect cell's atoms moved by up to 0.04 Å, which gained 0.24 eV, and the defect's structures were given the same moves beforehand. The valence-band top and the gap of 4.31 eV are DD-RSH-CAM's by our DFT code for the crystal's own cell, whose atoms were relaxed likewise, but on a k-mesh and with its symmetry kept. That widened the gap by 0.05 eV. DD-RSH-CAM's share of exact exchange falls from 100% at short range to 18% at long range, which is the inverse of the crystal's electronic permittivity, and is half way between at 0.3 Å. Where a band edge is made of d levels whose shell isn't full, DD-RSH-CAM's gap can be far too wide: by 1 to 3 eV in the monoxides from MnO to NiO (Liu et al., 2020, J. Phys.: Condens. Matter 32, 015502). In our tests it is 0.7 eV too wide in TiO₂, whose shell is empty, and in LiCoO₂, whose cobalt has no moment, it is 6.5 eV where HSE06 gives 4.2.", "At a charge of +2, some of the holes are in a bond between the host's own O atoms. In DD-RSH-CAM the lowest such bond that we found in the perfect crystal, calculated likewise, has its own level (+2/0) 1.06 eV above the valence-band top. The defect's state in DD-RSH-CAM lies only 0.13 eV lower than it would with such holes in such bonds far away, so they are taken as the host's, and that method counts no charge from +2 up. Whether a charge more positive than +1 is stable isn't known.", "At each structure's end our DFT code searched for a lower electronic state, with the net spin free. The atoms were held in that search, so it can miss a state that is lower only once they have moved. For the states that count it found none more than 0.03 eV lower.", "With r²SCAN, VASP also relaxed the states that are stable or nearly so in a larger supercell, of 130 atoms whose images lie 12.6 Å apart, and corrected them likewise. That changed their energies by +0.12 eV at +2, +0.03 eV at +1 and +0.01 eV at 0. DD-RSH-CAM wasn't run in that cell, and its energies at those charges are given the same changes. Any other charge takes the change of the nearest one that was repeated without a trapped carrier. Where its own hole is spread and not trapped, that state takes the change of the one without it.", "As the Fermi level rises through the gap, the defect's charge seems to go from +2 to +1, then 0, then −2. (+2/+1) isn't settled, and came out 1.10 eV above the valence-band top and 3.21 eV below the conduction-band bottom. (+1/0) isn't settled, and came out 1.14 eV above the valence-band top and 3.18 eV below the conduction-band bottom. (0/−2) isn't settled: at a charge of −1, its hole might trap itself in so polar a crystal, and no distortion that would trap it was calculated. Whatever that state's energy, the charges 0 and −2 cross 3.91 eV above the valence-band top and 0.41 eV below the conduction-band bottom. The charge of 0 may not be stable at all, since the state at a charge of −1 may lie lower.", "Counting from the valence-band top, the study from r²SCAN's energies, in HSE06's gap of 3.3 eV, has (+1/0) at 0.48 eV. That puts (+1/0) 2.83 eV below HSE06's conduction-band bottom. That study's energy at a charge of +1 isn't plain r²SCAN's, whose self-interaction tends to spread a carrier. The trapped hole's energy is taken from its orbital, as calculated in the same structure without that carrier.", "At a charge of 0, it has 5 O at 1.81 to 1.92 Å, where Ti had 5 O at 1.76 to 2.01 Å. At a charge of +1, with one unpaired electron and 90% of the atoms' spin on two O, it has 5 O at 1.80 to 1.91 Å, where Ti had 5 O at 1.76 to 2.01 Å. At a charge of +2, it has 5 O at 1.75 to 1.92 Å, where Ti had 5 O at 1.76 to 2.01 Å, and lies 0.5 Å off the site, and 2 O atoms have moved 0.6 to 0.7 Å towards the defect's site, and two O have formed a bond of 1.51 Å. At a charge of −2, it has 3 O at 1.92 to 2.07 Å, where Ti had 5 O at 1.76 to 2.01 Å (of which 2 O are now 2.38 Å away).", "The defect's own relaxation in DD-RSH-CAM gained 0.25 eV at +2, 0.19 eV at +1, 0.14 eV at 0 and 0.29 eV at −2. With self-interaction taken out, the study in r²SCAN traps a hole 0.48 eV from the valence-band top, at a charge of +1. Methods can differ by half an eV or more on such a carrier, even on one structure.", "The following capture's numbers are only for information, and aren't settled, since its level isn't. At a charge of +1 the defect can capture an electron from the conduction-band bottom, which frees 3.18 eV. The atoms then move, by 3.1 amu^½ Å in mass-weighted distance, and give 1.44 eV to phonons, so the emission peaks at 1.74 eV. Of that relaxation, 0.39 eV is the correction for the cell's size, mostly for the ions' polarisation beyond it. The motion and its forces are only those within the cell. By the forces that set off that motion, the phonons' mean energy is 57 meV, and so the Huang–Rhys factor is 25. That makes the band 0.68 eV wide at half its height in the cold, and 0.75 eV at 300 K. The two states' parabolas cross 0.52 eV up, which is the classical barrier to capture without light. Any error in DD-RSH-CAM's gap passes into these energies.", "The search can miss holes that are trapped on separate anions, and the hybrid was given a further start for them only where its notes say so, on one choice of atoms. So a state with several holes may lie lower than any here, by some tenths of an eV or more, which would move or add levels on the valence band's side.", "This Ge has no valence electron left to give once the defect's charge is 0, so at +2 the further holes are on the host's atoms."]}, "run_times": ["HSE06 single point, with a search for lower states, in our DFT code, 2 runs (60 atoms): 85 to 219 s each on 8 vCPUs (AMD EPYC).", "HSE06 relaxation, with a search for lower states, in our DFT code, 5 runs (60 atoms): 163 to 895 s each on 8 vCPUs (AMD EPYC, Intel Xeon).", "HSE06 band edges of the host in our DFT code (5 atoms): 8 s on 16 vCPUs (AMD EPYC).", "HSE06 relaxation of the host's own cell in our DFT code (5 atoms): 14 s on 8 vCPUs (AMD EPYC).", "HSE06 band edges of the host in our DFT code (5 atoms): 40 s on 8 vCPUs (Intel Xeon).", "DD-RSH-CAM single point, with a search for lower states, in our DFT code, 2 runs (60 atoms): 134 to 339 s each on 8 vCPUs (AMD EPYC).", "DD-RSH-CAM relaxation, with a search for lower states, in our DFT code, 5 runs (60 atoms): 299 to 1,859 s each on 8 vCPUs (AMD EPYC, Intel Xeon).", "DD-RSH-CAM band edges of the host in our DFT code (5 atoms): 9 s on 16 vCPUs (AMD EPYC).", "DD-RSH-CAM relaxation of the host's own cell in our DFT code (5 atoms): 21 s on 8 vCPUs (AMD EPYC).", "DD-RSH-CAM band edges of the host in our DFT code (5 atoms): 21 s on 8 vCPUs (AMD EPYC).", "HSE06 single point of a reference in our DFT code, 2 runs (2 atoms): 20 to 37 s each on 8 vCPUs (AMD EPYC).", "r²SCAN single point, with a search for lower states, in our DFT code, 3 runs (60 atoms): 29 to 34 s each on 8 vCPUs (AMD EPYC).", "r²SCAN single point of a reference in our DFT code, 2 runs (2 atoms): 4 to 6 s each on 8 vCPUs (AMD EPYC)."]}